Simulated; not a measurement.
{"formula": "Fe3Ni2", "space_group": "Immm", "property": "surface energy and work function", "of": {"face": "(0 1 1)", "termination": "half a plane of Fe, with Fe at 0.65 Å and Ni at 1.31 Å beneath it as cut"}, "method": {"name": "r²SCAN on a slab", "program": "dft", "known_error": "In our r²SCAN tests on four faces of Fe and Ni, work functions were 0.25 to 1.0 eV too low, and Fe's mean surface energy matched measurement; other magnets' are untested."}, "notes": ["The slab was started in the crystal's magnetic order, and no other was tried at the face.", "The surface stress is rough: in our test on one face of a metal, it went from 0.8 to 1.9 N/m with the mesh and the thickness.", "The moments are sizes, for each element's outermost atoms, however deep those lie. Each is within a sphere whose radius is about 0.4 of its atom's shortest bond, so a change in that bond at the face changes the value by that alone.", "The cut leaves half of one plane on each side, and a face that ends in a whole plane can have very different values.", "The cut breaks 45.6 Fe–Ni (2.48 to 2.50 Å) and 17.1 Fe–Fe (2.51 to 2.63 Å) bonds per nm², for the two new faces together.", "The slab is bare and stoichiometric. A learned potential (PET-OMat) chose its cut and starting positions, from which r²SCAN relaxed it. A reconstruction may have been missed, and no other thickness was tried.", "The remaining notes are on the crystal's structure and ground state.", "r²SCAN puts the magnetic metals Cr, Fe and Co too low in energy beside many of their compounds, so one that has been made can seem unstable, most of all where that element is among its competing phases.", "r²SCAN can give a metal moments that are too large, or that the real one lacks, and can choose the wrong order."], "caution": "The crystal's structure or ground state is in some doubt; see the notes after the results.", "structure": {"cell": {"a": 2.568, "b": 3.358, "c": 13.245}, "sites": [["Fe", "2a", 0, 0, 0], ["Fe", "4i", 0, 0, 0.1987], ["Ni", "4i", 0, 0, 0.4018]], "relaxed_in": "r²SCAN", "starting_structure": "a calculated one from the Alexandria database", "slab": {"atoms": 40, "thickness_A": 13.0, "surface_cell": {"a": 2.57, "b": 13.66, "gamma": 90.0}}}, "values": {"surface_energy_J_per_m2": 2.61, "work_function_eV": 4.22, "tensile_surface_stress_averaged_over_directions_N_per_m": 1.9, "outer_atoms_move_out_from_slab_middle_A": {"Fe": -0.16}, "moment_within_spheres_of_topmost_atoms_μB": {"Fe": 3.14, "Ni": 0.84}, "their_moment_within_spheres_in_the_crystal_μB": {"Fe": 3.02, "Ni": 0.84}}, "ground_state": {"method": "r²SCAN", "program": "dft", "energy_above_hull_meV_per_atom": 37, "magnetic_order": "ferromagnetic"}, "notes_on_the_results": {"notes": ["Another cut of this face gives 2.58 J/m².", "The remaining notes are on the crystal's structure and ground state.", "Another structure of this formula, one from the Materials Project in space group P4/mmm, lies 18 meV per atom below the crystal."]}, "run_times": {"this_property": ["The learned potential PET-OMat, first guess at the structure, which DFT may not use (5 atoms): 15 s on 4 vCPUs (Intel Xeon).", "The learned potential PET-OMat, screening and relaxations of candidate slabs, 3 runs (at most 96 atoms): from 15 s (1 face) to 58 s (13 faces) on 16 vCPUs (AMD EPYC), summing to 94 s.", "r²SCAN relaxation in a fixed cell, 4 runs (spin-polarised, cell with vacuum): from 19 s (10 atoms, 165 k-points, 5 steps) to 4.7 min (30 atoms, 60 k-points, 7 steps) on 16 vCPUs (Intel Xeon), summing to 10 min.", "r²SCAN single point, 8 runs (spin-polarised): from 25 s (10 atoms, 374 k-points, cell with vacuum) to 4.0 min (40 atoms, 88 k-points, cell with vacuum) on 16 vCPUs (Intel Xeon), summing to 13 min.", "Together these used 6.6 vCPU-hours.", "These runs were for 4 cuts of its faces together."]}}